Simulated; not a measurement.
{"formula": "HgGa4As4Se", "space_group": "R3m", "property": "pair of antisites", "of": {"defect": "Ga and Hg on each other's sites", "charge": 0}, "method": {"name": "r²SCAN+rVV10 supercell, relaxed in a fixed cell", "program": "dft", "known_error": "It wasn't checked against measurement; in our tests larger cells changed it by up to 0.52 eV, and may change it by more where the two atoms aren't neighbours or leave their sites."}, "notes": ["Two nearby atoms of unlike elements, from among As, Ga and Hg, were exchanged in a supercell of 70 atoms that repeats every 10.7 Å, and all atoms were relaxed in the fixed cell.", "Only the neutral defect was calculated, though in a crystal with a gap a charged one may cost less.", "An element's sites are numbered in the order in which the structure lists them.", "The values leave out spin–orbit coupling.", "The remaining notes are on the crystal's structure and ground state.", "Without spin–orbit coupling, a narrow gap in r²SCAN+rVV10 of a compound of Sb, Te, Hg or Tl can be too wide as well as too narrow.", "With spin–orbit coupling a gap in r²SCAN+rVV10 is usually too narrow, so it needn't be nearer the real one than the gap without."], "values": {"energy_to_exchange_two_nearby_atoms_eV": 0.19}, "structure": {"cell": {"a": 4.026, "c": 50.365}, "sites": [["Hg", "3a", 0, 0, 0], ["Ga", "3a", 0, 0, 0.1949], ["Ga", "3a", 0, 0, 0.3992], ["Ga", "3a", 0, 0, 0.5925], ["Ga", "3a", 0, 0, 0.7971], ["As", "3a", 0, 0, 0.0503], ["As", "3a", 0, 0, 0.2436], ["As", "3a", 0, 0, 0.4479], ["As", "3a", 0, 0, 0.8457], ["Se", "3a", 0, 0, 0.6402]], "relaxed_in": "r²SCAN+rVV10", "starting_structure": "a calculated one, made by putting other elements into a structure from the Materials Project or the Crystallography Open Database and relaxing it with the learned potential PET-OMat"}, "ground_state": {"method": "r²SCAN+rVV10", "program": "dft", "energy_above_hull_meV_per_atom": 17, "magnetic_order": "none"}, "notes_on_the_results": {"notes": ["The cheapest pair is Ga3–Hg (4.40 Å), whose exchange takes 0.19 eV.", "The mean distance to the atoms that were nearest to each site goes from 2.44 to 2.60 Å with Hg on Ga3's site (3 As and 1 Se, which end at 2.55 to 2.74 Å) and from 2.64 to 2.44 Å with Ga on Hg's site (1 As and 3 Se, which end at 2.37 to 2.53 Å).", "The crystal's gap in r²SCAN+rVV10 is 0.56 eV, and the swap leaves no level deep in it, and no free electrons or holes.", "A learned potential (PET-OMat) gave DFT its first guesses, and found no other low minimum by pushing the atoms around this pair, leaving aside any in which it goes back. Also relaxed: Ga2–Hg (4.05 Å), 0.21 eV higher; Ga1–Hg (7.35 Å), 0.24 eV higher; Ga4–Hg (6.97 Å), 0.33 eV higher. Further pairs were relaxed only with that potential, which puts As1–Ga2 (2.45 Å), As2–Ga1 (2.45 Å), As4–Ga4 (2.45 Å) and 17 more higher, though it can misrank them."]}, "run_times": {"this_property": ["The learned potential PET-OMat, relaxations of a supercell with an antisite pair (70 atoms, 24 defect positions): 68 s on 16 vCPUs (AMD EPYC).", "r²SCAN+rVV10 relaxation in a fixed cell, 5 runs (70 atoms, 12 k-points): from 1.8 min (4 steps) to 2.5 min (5 steps) on 16 vCPUs (AMD EPYC), summing to 10 min.", "r²SCAN+rVV10 single point, 9 runs (70 atoms): from 1.9 min to 3.2 min (both of those: 12 k-points, spin-polarised) on 16 vCPUs (AMD EPYC), summing to 21 min.", "r²SCAN+rVV10 single point, 2 runs (10 atoms): 27 s (84 k-points) and 61 s (224 k-points) on 4 vCPUs (AMD EPYC).", "Together these used 8.9 vCPU-hours.", "Its runs, timed or not, include those on the perfect crystal."]}}